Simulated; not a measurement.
{"formula": "AgBiP2Se6", "space_group": "R-3", "property": "point defect", "of": {"defect": "O on Se's site", "site": ["Se", "18f", 0.0009, 0.3746, 0.6274]}, "method": {"name": "HSE06 supercell at one k-point, with the atoms held where r²SCAN+rVV10 left them after a search in PBEsol, and corrected for its size", "program": "VASP 6.6.1, with our DFT code for the band gap and the permittivities, our DFT code for the step to the valence-band top, and pydefect 0.10.1 for the correction", "known_error": "This sort of defect wasn't checked systematically, but donors' levels deeper than 0.1 eV were 0.3 eV from measured ones on average, and anion vacancies' 0.5 eV; it binds localised holes less deeply than our study in r²SCAN, by up to 2 eV in the widest gaps. Any check of this hybrid's levels against measurement, here or in the notes, used r²SCAN's step from the supercell's highest filled level to the valence-band top. None was repeated with the hybrid's own step, which is used here. That step is calculated in our DFT code, and is taken to be the same in VASP."}, "notes": ["An electron that might trap itself beside it wasn't sought. Only the nearest neighbours are listed, so longer bonds may be left out.", "The remaining notes are on the crystal's structure and ground state.", "r²SCAN+rVV10 puts Cu's and Ag's filled d levels too high, so such a compound's gap is typically 0.6 to 1.1 eV too narrow, and can close.", "With spin–orbit coupling a gap in r²SCAN+rVV10 is usually too narrow, so it needn't be nearer the real one than the gap without."], "caution": "Some of these results are doubtful; see the notes after them.", "values": {"host_band_gap_eV": 2.04, "stable_charges": [0, -2], "transition_levels": [{"charges": "0/-2", "above_valence_band_eV": 1.91, "below_conduction_band_eV": 0.14}]}, "structure": {"cell": {"a": 6.665, "c": 40.044}, "sites": [["Ag", "6c", 0, 0, 0.0932], ["Bi", "6c", 0, 0, 0.4125], ["P", "6c", 0, 0, 0.2223], ["P", "6c", 0, 0, 0.2789], ["Se", "18f", 0.0009, 0.3746, 0.6274], ["Se", "18f", 0.0113, 0.6475, 0.8716]], "relaxed_in": "r²SCAN+rVV10", "starting_structure": "a measured one from the Crystallography Open Database"}, "ground_state": {"method": "r²SCAN+rVV10", "program": "our DFT code", "energy_above_hull_meV_per_atom": 0, "magnetic_order": "none"}, "notes_on_the_results": {"notes": ["Charges from +2 to −2 were calculated, in a supercell of 60 atoms whose images lie 11.5 Å apart. There, at one mean-value k-point, away from Γ, VASP relaxed 18 defect structures with PBEsol, and then, with r²SCAN+rVV10, the best at each charge that the defect held. A relaxation stops, often at its first step in the second functional, once it is predicted to gain under 4 meV more in the first or 8 meV in the second, and that gain is counted. One that runs out of steps may have up to 50 meV left. The size correction (after Kumagai and Oba) uses a static permittivity taken as 8 to 25 by axis. In our DFT code's perturbation theory with r²SCAN a polar vibration is too near zero in frequency to fix the permittivity, and that vibration is taken as real and very soft. Of two sites it is on the one that is lowest at a charge of 0, by 0.02 eV in PBEsol. Its other charges were started only there, and on another site its levels may differ.", "VASP then ran HSE06 on four of the defect's structures and on the perfect cell, with the atoms held. Those are the states that were stable in r²SCAN or might become so, and the hybrid hasn't tested any other charge. The valence-band top is the perfect cell's highest level, moved by HSE06's own step from its k-point to the true top, and the gap of 2.0 eV is HSE06's by our DFT code. These values leave out spin–orbit coupling, which narrows the ground state's gap by 0.36 eV. The step from the perfect cell's highest filled level to the valence-band top is 0.12 eV, by two HSE06 runs in our DFT code on r²SCAN+rVV10's structures: the perfect supercell at its one k-point, and the crystal's own cell on a k-mesh. Having only one k-point shifts that level, usually downwards through the exact exchange, and counting the step from it cancels that error.", "As the Fermi level rises through the gap, the defect's charge goes from 0 to −2. (0/−2) lies 1.91 eV above the valence-band top and 0.14 eV below the conduction-band bottom. It takes more than one electron at once (negative U), and there the charge −1 lies 0.33 eV higher. No positive state was found to be stable in the gap (though the crossing (+1/0) lies only 0.02 eV inside the valence band).", "Counting from the valence-band top, the study from r²SCAN+rVV10's energies, in the same gap, has (+1/0) at 0.18 eV; (0/−2) at 1.79 eV. That study's energy at a charge of +1 isn't plain r²SCAN's, whose self-interaction tends to spread a carrier. The trapped hole's energy is taken from its orbital, as calculated in the same structure without that carrier.", "At a charge of 0, it has 1 P at 1.53 Å, where Se had 1 P at 2.19 Å, and lies 0.8 Å off the site. At a charge of −2, it has 1 P at 1.57 Å, where Se had 1 P at 2.19 Å, and lies 1.1 Å off the site, and one P atom has moved 0.8 Å towards the defect's site.", "At a charge of 0, HSE06 leaves a force of 0.9 eV/Å, net of any in the perfect cell, on an atom, so that state might gain up to some tenths of an eV by relaxing.", "That near the conduction-band bottom, and at so high a charge, (0/−2) may not lie in the gap at all, given the error of the correction for the cell's size.", "The remaining notes are on the crystal's structure and ground state.", "The ground state's band edges weren't searched for again with spin–orbit coupling, so its gap with that may be too wide."]}, "run_times": {"this_property": ["Our DFT code, r²SCAN single point (20 atoms, 25 k-points): 11 s on 4 vCPUs (AMD EPYC).", "Our DFT code, r²SCAN single point (20 atoms, 98 k-points): 10 s on 16 vCPUs (AMD EPYC).", "Our DFT code, r²SCAN single point with band energies, 3 runs (20 atoms, 25 k-points): from 8 s (bands at 19 k-points) to 10 s (bands at 41 k-points) on 16 vCPUs (AMD EPYC), summing to 27 s.", "Our DFT code, r²SCAN single point with band energies (20 atoms, 49 k-points, bands at 4 k-points): 20 s on 4 vCPUs (AMD EPYC).", "Our DFT code, HSE06 single point with band energies (20 atoms, 25 k-points, bands at 3 k-points): 3.7 min on 16 vCPUs (AMD EPYC).", "Our DFT code, r²SCAN DFPT Γ-point phonons, permittivity and Born charges with their ground state (20 atoms, 32 k-points, further k-points of its own for the field's response): 3.4 min on 16 vCPUs (AMD EPYC).", "pydefect, finite-size charge corrections, 25 runs: 2 to 4 s each on 4 vCPUs, summing to 61 s.", "Our DFT code, HSE06 single point of the perfect supercell for the step to the valence-band top (60 atoms, 1 k-point): 41 s on 16 vCPUs (Intel Xeon).", "Our DFT code, HSE06 single point with band edges for the step to the valence-band top (20 atoms, 50 k-points): 85 s on 16 vCPUs (Intel Xeon).", "Its runs, timed or not, include those on the perfect crystal, and the semilocal search for the defect's structures."]}}